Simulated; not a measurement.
{"formula": "In2SnS4", "space_group": "Cmcm", "property": "band gap", "method": {"name": "HSE06, without phonons or spin–orbit coupling, but for the values that name the coupling", "program": "dft", "known_error": "In our tests on 27 semiconductors to which it gave under 1 eV, HSE06 missed the measured gap by 0.2 eV on average."}, "notes": ["HSE06's band edges were sought on its k-mesh, at points where the ground state's bands lie at or near their edges, and where its own levels pointed to a narrower gap. So a place that symmetry doesn't fix is usually taken from those bands, and is only rough.", "The change that spin–orbit coupling makes to the gap is from HSE06 made self-consistent with it.", "Coordinates of k are in the reciprocal axes of the conventional cell."], "caution": "The crystal's structure or ground state is in some doubt; see the notes after the results.", "structure": {"cell": {"a": 3.887, "b": 12.636, "c": 12.692}, "sites": [["In", "8f", 0, 0.3586, 0.0647], ["Sn", "4c", 0, 0.0958, 0.25], ["S", "4a", 0, 0, 0], ["S", "4c", 0, 0.447, 0.25], ["S", "8f", 0, 0.2706, 0.6166]], "relaxed_in": "r²SCAN", "starting_structure": "a calculated one from the Alexandria database"}, "values": {"band_gap_eV": 0.66, "gap_type": "indirect", "valence_top_at": "near k = (0.23, 0, 0.03)", "conduction_bottom_at": "near k = (0.5, 0, 0)", "least_direct_gap_eV": 1.39, "least_direct_gap_at": "Γ", "band_gap_with_spin_orbit_eV": 0.66, "least_direct_gap_with_spin_orbit_eV": 1.39}, "ground_state": {"method": "r²SCAN", "program": "dft", "energy_above_hull_meV_per_atom": 50, "band_gap_eV": 0.33, "band_gap_with_spin_orbit_eV": 0.33, "magnetic_order": "none"}, "notes_on_the_results": {"notes": ["The remaining notes are on the crystal's structure and ground state.", "Another structure of this formula, one built by analogy with a form of PbIn₂S₄, in space group Pnma, lies 28 meV per atom below the crystal."]}, "run_times": {"this_property": ["HSE06 single point with band energies (14 atoms, 96 k-points, bands at 4 k-points): 31 s on 32 vCPUs (AMD EPYC).", "HSE06 single point with band energies (14 atoms, 12 k-points, bands at 2 k-points): 14 s on 16 vCPUs (AMD EPYC).", "HSE06+SOC single point with band energies (14 atoms, 12 k-points, bands at 2 k-points): 72 s on 16 vCPUs (AMD EPYC).", "Together these used 39 vCPU-minutes."]}}